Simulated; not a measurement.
{"formula": "Ca2AgAu2Zn", "space_group": "Ibam", "property": "optical response and colour of a metal", "method": {"name": "r²SCAN", "program": "dft", "known_error": "In our tests on 21 metals, its reflectance near 633 nm missed the measured one by 4 percentage points in the median, but by 19 to 28 in copper, TiN and AuAl₂, and in an earlier test by 38 in VN."}, "notes": ["The spectrum is that of independent particles, without local fields or spin–orbit coupling. The free electrons' damping isn't calculated, but taken as 0.1 eV. The transitions between bands are smeared by 0.1 eV, and their lifetimes, which would smooth peaks and dips, are left out.", "A reflectance is a flat surface's at normal incidence, and the colour is that of its mirror reflection in daylight. They and ε are means over polarisations. The film is free-standing and has that mean ε, and the sunlight is AM1.5G. The sphere is far smaller than the wavelength, and a value for a range is a mean over photon energy.", "r²SCAN puts the filled d bands of Au too high, so any transitions from them begin too low, in a true metal by some tenths of an eV.", "The lowest plasmon is taken as the first energy at which ε₁ rises through zero with an ε₂ under 2, or under 5 if that zero is sharp. The strongest peak of energy loss can lie far higher."], "structure": {"cell": {"a": 6.056, "b": 14.613, "c": 6.039}, "sites": [["Ca", "8j", 0.234, 0.1694, 0], ["Ag", "4a", 0, 0, 0.25], ["Au", "8j", 0.2239, 0.3807, 0], ["Zn", "4b", 0.5, 0, 0.25]], "relaxed_in": "r²SCAN", "starting_structure": "a calculated one from the Alexandria database"}, "values": {"unscreened_plasma_energy_of_free_electrons_eV": 4.48, "least_unscreened_plasma_energy_over_polarisations_eV": 3.1, "polarisation_of_plasmon_and_onset": "along c", "lowest_plasmon_eV": 7.85, "interband_onset_eV": null, "reflectance_percent": {"450 nm": 64, "550 nm": 67, "633 nm": 67, "650 nm": 66}, "permittivity_at_633_nm": {"ε1": -11, "ε2": 17}, "interband_ε2": {"0.5 eV": 56, "0.75 eV": 31, "1 eV": 19, "1.25 eV": 23, "1.5 eV": 26, "2 eV": 16, "3 eV": 5.0, "5 eV": 4.8}, "plasmonic_quality_−ε1/ε2_at_633_nm": 0.64, "colour_CIELAB": {"L*": 85, "a*": -1, "b*": 2, "C*": 2}, "sunlight_absorbed_by_an_opaque_piece_percent": 33, "daylight_through_a_10_nm_film_percent": 30, "width_of_hyperbolic_range_eV": 0.0, "absorption_of_a_small_sphere_in_water_um2_per_um3": {"400 to 700 nm": 25, "700 to 1350 nm": 5.4}, "mean_interband_ε2_from_800_to_2500_nm": 28}, "ground_state": {"method": "r²SCAN", "program": "dft", "energy_above_hull_meV_per_atom": 36, "magnetic_order": "none"}, "notes_on_the_results": {"notes": ["The free electrons' plasma energy is 4.48 eV (5.0 along a, 3.1 along b and 5.0 along c). The plasmon is given for light polarised along c, where the crystal conducts best. That polarisation's ε₁ first rises through zero at 3.95 eV, but with an ε₂ of 3.0 that is too damped to count as a plasmon. With such a loss a zero counts only if its width is under a fifth of its energy, and this one's width is 1.23 eV. The lowest zero that is sharp, or has little loss, is the plasmon at 7.85 eV. By axis, the lowest plasmons are: none under 8 eV (a zero at 4.31 eV is too damped) along a, none under 8 eV (a zero at 0.52 eV is too damped) along b and 7.85 eV (a zero at 3.95 eV is too damped) along c.", "Up to 8 eV, the mean ε₂ of the transitions between bands has local peaks of 27 at 1.4 eV and 4.8 at 5.0 eV. For light polarised along c, the ε₂ of the transitions between bands is already over 1 at 0.3 eV, the lowest energy that is looked at, so no onset is given. A clear window, in which it stays under 1 just above the plasmon, is looked for only where the plasmon lies under 5 eV.", "At 633 nm, depending on the polarisation, it reflects 63% along a, 68% along b and 69% along c, a contrast of 6 points.", "Between 0.5 and 5 eV, a small sphere of it in water absorbs with its most prominent peak at 3.28 eV, where its cross-section for each volume is 97 μm² per μm³ and ε is −3.3 + 3.1i for the polarisation that absorbs most. The sphere's plasmon needs ε₁ near −3.5 and a small ε₂.", "From 3.96 eV to 4.59 eV, ε₁ is negative for one polarisation and positive for another, and that is the widest of several such stretches. But to count as hyperbolic it has to be larger in size than ε₂ in both, and no such range is 0.05 eV wide. Within that stretch it comes nearest at 4.33 eV, where ε is 0.06 + 3.3i along a, −0.55 + 4.3i along b and 0.48 + 3.7i along c."]}, "run_times": {"this_property": ["r²SCAN single point with independent-particle optics (12 atoms, 200 k-points, 100-point k-mesh for the optics, 187 bands, k·p interpolation between the k-points): 2.3 min on 4 vCPUs (AMD EPYC)."]}}